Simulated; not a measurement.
{"formula": "La2MnIn8", "space_group": "P4/mmm", "property": "relaxed structure and formation energy", "method": {"name": "r²SCAN", "program": "dft", "known_error": "On magnetic metals in our tests, it missed measured formation enthalpies by 0.08 eV per atom and volumes by 2% on average. Its competing phases and elements may have used any of our builds. Put on one zero, their energies agreed within 0.13 meV per atom in nine of ten, but about one magnetic run in fifty ended in another state."}, "notes": ["A learned potential took the relaxation's first steps, and DFT finished it. No distortion of lower symmetry was looked for, except any that an order of spins or orbitals brings, so the crystal may be unstable against one.", "The hull is built from a list of measured and predicted phases of these elements, in the same method. Most of those were relaxed by a learned potential and then loosely by DFT, which in a few left the potential's cell as it was.", "In our tests the cohesive energies of 22 transition metals missed by 0.4 eV per atom on average, and a compound carries its elements' errors in proportion.", "The states at the Fermi level are averaged over about 0.1 eV.", "A label such as In1 counts that element's sites, in the structure's order.", "Our list of phases has no other structure of this formula, so none was compared.", "r²SCAN can give a metal moments that are too large, or that the real one lacks, and can choose the wrong order."], "structure": {"cell": {"a": 4.792, "c": 12.436}, "sites": [["La", "2g", 0, 0, 0.3077], ["Mn", "1a", 0, 0, 0], ["In", "2e", 0, 0.5, 0.5], ["In", "2h", 0.5, 0.5, 0.3092], ["In", "4i", 0, 0.5, 0.122]], "relaxed_in": "r²SCAN", "before_relaxation": {"source": "a guess, made by putting other elements into a known structure and scaling its cell", "space_group": "P4/mmm", "cell": {"a": 4.789, "c": 12.655}, "sites": [["La", "2g", 0, 0, 0.3042], ["Mn", "1a", 0, 0, 0], ["In", "2e", 0, 0.5, 0.5], ["In", "2h", 0.5, 0.5, 0.3085], ["In", "4i", 0, 0.5, 0.1169]]}}, "values": {"formation_energy_eV_per_atom": -0.452, "energy_above_hull_meV_per_atom": 0, "cohesive_energy_eV_per_atom": 3.2, "band_gap_eV": 0.0, "states_at_fermi_level_per_eV_per_atom": 0.37, "unenhanced_sommerfeld_coefficient_mJ_per_K2_per_mol_of_atoms": 0.87, "density_g_per_cm3": 7.28, "volume_Å3_per_atom": 25.96, "magnetic_order": "antiferromagnetic", "kind_of_order_is_decided_in_this_method": true, "net_moment_μB_per_formula_unit": 0.0, "dimensions_of_bonding": 3, "is_polar": false, "nearest_neighbours_Å": {"Mn–In": 2.84, "In–In": 3.04, "La–In": 3.33}, "neighbours": {"La": "12 In (4 at 3.33 and 8 at 3.39 Å)", "Mn": "8 In at 2.84 Å [cube]", "In1": "8 In (4 at 3.37 and 4 at 3.39 Å) and 4 La at 3.39 Å [cuboctahedron]", "In2": "8 In (4 at 3.34 and 4 at 3.37 Å) and 4 La at 3.39 Å [cuboctahedron]", "In3": "2 Mn at 2.84 Å, 7 In (1 at 3.04, 2 at 3.34 and 4 at 3.39 Å) and 2 La at 3.33 Å"}, "shortest_distances_of_other_pairs_Å": {"La–Mn": 3.83}, "lowest_mixture_of_other_formulas": [{"formula": "LaMnIn5", "space_group": "P4/mmm", "share_of_atoms": 0.636, "formation_energy_eV_per_atom": -0.367, "structure_is_by_analogy": true}, {"formula": "LaIn3", "space_group": "P6_3/mmc", "share_of_atoms": 0.364, "formation_energy_eV_per_atom": -0.598, "structure_is_by_analogy": true}], "energy_above_that_mixture_meV_per_atom": -1}, "notes_on_the_results": {"notes": ["The formation energy is relative to double hcp La, antiferromagnetic δ-Mn (lower in r²SCAN than its usual form) and tetragonal In."]}, "run_times": {"relaxation_and_ground_state": ["The learned potential PET-OMat, first guess at the structure, which DFT may not use (11 atoms): 9 s on 4 vCPUs (AMD EPYC).", "r²SCAN single point, 3 runs (11 atoms, spin-polarised): from 16 s (32 k-points) to 25 s (192 k-points, light settings) on 4 vCPUs (AMD EPYC), summing to 60 s.", "r²SCAN single point, 8 runs (spin-polarised): from 9 s (22 atoms, 72 k-points, light settings) to 37 s (44 atoms, 48 k-points, light settings) on 16 vCPUs (AMD EPYC), summing to 2.2 min.", "r²SCAN relaxation, 2 runs (spin-polarised): 17 s (11 atoms, 128 k-points, 5 steps) and 24 s (22 atoms, 64 k-points, 4 steps) on 16 vCPUs (AMD EPYC).", "r²SCAN single point with band energies (22 atoms, 162 k-points, bands at 62 k-points, spin-polarised): 65 s on 16 vCPUs (AMD EPYC).", "Together these used 68 vCPU-minutes."]}}